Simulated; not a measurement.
{"formula": "VB2", "space_group": "P6/mmm", "property": "the elastic constants, and the bulk, shear and Young's moduli", "method": {"name": "small strains, starting from the crystal as relaxed in AM05", "program": "VASP 6.6.1", "run_in": "AM05", "as_run": ["VASP strained the relaxed crystal, in AM05."], "in_general": "The cell is strained slightly along each independent direction, its atoms are relaxed, and the elastic constants are read from the stresses, in the ground state's own method and magnetic order. The moduli are Hill's means for a dense polycrystal at 0 K. They say how a perfect crystal gives at first, and nothing of when it yields or breaks. Our DFT code, VASP or ABINIT gives the forces and stresses, and our own scripts fit the constants to them. Outside our DFT code they also relax the atoms, and they correct VASP's stress for its cutoff."}, "notes": ["VASP strained the relaxed crystal, in AM05."], "values": {"bulk_modulus_in_GPa": 304, "shear_modulus_in_GPa": 262, "Young's_modulus_in_GPa": 610}, "structure": {"cell": {"a": 2.98, "c": 2.976}, "sites": [["V", "1a", 0, 0, 0], ["B", "2d", "1/3", "2/3", 0.5]], "relaxed_in": "AM05", "starting_structure": "a measured one from the Crystallography Open Database"}, "notes_on_the_results": {"notes": ["Elastic constants in GPa (atoms relaxed under strains of about 2%, x along a and y in the plane of a and b): C₁₁ = 720, C₁₂ = 126, C₁₃ = 137, C₃₃ = 521, C₄₄ = 252.", "A polycrystal, by Hill's mean: bulk modulus 304 GPa, shear modulus 262 GPa, Young's modulus 610 GPa, Poisson's ratio 0.16."]}, "run_times": {"this_calculation": ["The learned potential PET-OMat, finite-difference Hessian to precondition DFT's relaxation, 4 runs (3 atoms): 1 to 12 s each on 4 vCPUs (AMD EPYC), summing to 26 s.", "VASP, AM05 relaxation in a fixed cell for the elastic constants, 4 runs (3 atoms, 25×25×25 k-mesh): from 27 s (1 step) to 6.2 min (3 steps) on 16 vCPUs (AMD EPYC), summing to 12 min.", "Together these used 3.2 vCPU-hours."]}}